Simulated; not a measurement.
{"formula": "YAcAu2Si2", "space_group": "P-3m1", "property": "band gap", "method": {"name": "HSE06, without phonons or spin–orbit coupling", "program": "dft", "known_error": "In our tests HSE06 closed several narrow gaps, of up to 0.3 eV, and an optical one of 0.75 eV. A zero can also be false where the real crystal has a lower symmetry."}, "values": {"band_gap_eV": 0.0, "band_gap_with_spin_orbit_eV": null}, "structure": {"cell": {"a": 4.354, "c": 8.334}, "sites": [["Y", "1a", 0, 0, 0], ["Ac", "1b", 0, 0, 0.5], ["Au", "2d", "1/3", "2/3", 0.2207], ["Si", "2d", "1/3", "2/3", 0.7672]], "relaxed_in": "r²SCAN", "starting_structure": "a calculated one from the Alexandria database"}, "ground_state": {"method": "r²SCAN", "program": "dft", "energy_above_hull_meV_per_atom": 0, "band_gap_eV": 0.0, "band_gap_with_spin_orbit_eV": 0.0, "magnetic_order": "none"}, "notes_on_the_results": {"notes": ["HSE06 with spin–orbit coupling wasn't run, since so plain a metal would have no gap with it either."]}, "run_times": {"this_property": ["HSE06 single point with band energies (6 atoms, 144 k-points, bands at 2 k-points): 39 s on 16 vCPUs (Intel Xeon)."]}}